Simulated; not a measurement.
{"fragment": "Al(CH3CH(CH2)CH3)3", "formula": "AlC12H27", "covered_by": "dmbd*, 2 in the cell, or 1.2 a nm²", "abbreviations": {"CH3CH(CH2)CH3": "isobutyl, C4H9", "dmbd": "2,3-dimethylbutadiene, C6H10"}, "face": "RuAl(100)", "about": "Part of a network of reactions for the thermal atomic layer deposition of RuAl on itself. The slab was cut from the crystal at rev-vdW-DF2's lattice (a = 2.993 Å), and is 8.8 Å thick, with its lowest 57% of atoms held and Al outermost. In rev-vdW-DF2 it had the lowest surface energy of 8 endings of 5 low-index faces that aren't polar, each in its smallest cell, at chemical potentials midway between those of the film's equilibria with its two neighbouring solids. In rev-vdW-DF2's tests of this slab with Cl, CO and an adatom, a finer k-mesh than the energies' moved an energy of adsorption by up to 0.02 eV (0.9%), a wider cell (where the site was the same) by 0.02 eV (0.9%), and more held layers by 0.02 eV (1.2%), where the percentages are of those energies' mean size.", "method": "Plane-wave PAW DFT in our DFT code. rev-vdW-DF2 made the structures and vibrations, from starts that learned potentials proposed, and r²SCAN+rVV10, optB88-vdW and RPBE are single points on those structures. optB88-vdW is close kin to rev-vdW-DF2, so their agreement shows little. RPBE has no dispersion, so it binds large fragments too weakly, to the slab and to each other. A star marks what is adsorbed. Energies are electronic, with no zero-point energy unless they say so. PET-MAD ran with D3 dispersion. The slab is Al72Ru54, with its lowest 72 atoms held, in a cell of 1.61 nm² by 30 Å, with a dipole correction. Its k-mesh is 2×2 shifted for structures and 3×3 for energies, which are extrapolated from a Gaussian smearing of 0.2 eV. Each energy had a search for lower electronic states. rev-vdW-DF2's also tested for a magnet, and the other methods have spin only where it found one. In a bond or a structure the slab's atoms are marked (s) and the layer's (l), and z is from the slab's highest atom under the layer alone. Atoms count as bonded within 1.22 times the sum of their covalent radii plus 0.1 Å, and hollows of different stacking aren't told apart. Wavenumbers are with the slab held still, so by the reduced mass the stretch of a bond to one of its atoms is too low, by up to about half where that atom is much the lighter. The layer is held still too, so the stretch of a heavy atom's bond to one of its light atoms can be several times too low. The layer's copies are spectators, and whatever the equation names is added to them. Every structure has that same count, which stay whole on the slab but are arranged anew, and its energy is taken against the layer alone, as its own search arranged it, which needn't be the lowest way. What is added can squeeze the spectators into the rest of a small cell, which can cost more than on a wide face at this coverage. Only a metal atom that is added, bare or in a complex, may bond to spectators, and not if one of its ligands is their like. Any other bond to one counts as another species, and so as another step. Whether such a layer would form, or last at a process's temperature, isn't tested here.", "the_layer_alone_in_rev-vdW-DF2": {"copies_by_their_bonds": {"C to 1 Al (×2)": 2}}, "known_errors": ["Against 9 binding energies of H, O and small molecules on Ru, Rh and Ir, derived from measurements, the mean absolute error was 0.33 eV (29% of the mean size) in rev-vdW-DF2, 0.49 (43%) in r²SCAN+rVV10, 0.33 (29%) in optB88-vdW and 0.29 (25%) in RPBE. In rev-vdW-DF2, all of them were too strong. RPBE's error is mostly that of NH₃ and two alkanes, which it binds too weakly or not at all. In rev-vdW-DF2, 7 differences between them of over 0.2 eV (0.61 on average) were 25% off, and 100% had the right sign. So rev-vdW-DF2 missed our pass mark (0.2 eV and 25%, with differences under 50% off and 85% right in sign). Trends between faces are barely tested. No measured case had a halogen, a precursor or a large ligand, or was on Mo or a compound.", "In all 26 whole reactions that were checked against tabulated enthalpies (of metal halides, carbonyls and RuO₄), all four methods put the way from the gaseous precursor to the film too far uphill, by a mean 1.6 to 1.9 eV a molecule (47% to 57% of the mean size). Their spread doesn't show this error, and how it's shared among the steps is unknown.", "That check is of clean faces. Among spectators only two values were checked, water's binding among O on Ru and CO's barrier to burning among O on Rh (with 0.44 of a layer, against the measured 0.5), and the mean absolute error was 0.18 eV (20% of the mean size) in rev-vdW-DF2, 0.33 (37%) in r²SCAN+rVV10, 0.18 (21%) in optB88-vdW and 0.27 (30%) in RPBE. These are too few for a pass.", "A lower arrangement may exist. A fragment that is no step's reactant has seldom had such a start.", "Of 161 random states and tops on covered faces, a search twice as long from another seed found one lower by over 0.1 eV for 29 (18%), by 1.12 eV at most, and only a higher one for 25. It found one for 1 of the 2 that had none.", "In 14 random cases with no spin in the narrower cells, VASP's r²SCAN+rVV10 gave the saddles' heights over their two ends within 0.008 eV of this program's on average (1.0% of their mean size), and 0.04 eV at worst."], "search": "The learned potential PET-MAD relaxed 56 starts, and then 32 changes to the lowest. The starts brought the free molecule down onto the layer or into a hole in it, or took its poses from the clean face, so a lower form may lie behind a barrier. One more had DFT's state on the clean face, held while the spectators settled. Another learned potential relaxed the lowest again. DFT relaxed 6 of the proposed structures.", "reaction": "Al(CH3CH(CH2)CH3)3(g) → Al(CH3CH(CH2)CH3)3*", "its_energy_eV": {"covered": {"rev-vdW-DF2": -1.09, "r²SCAN+rVV10": -1.16, "optB88-vdW": -1.39, "RPBE": 0.74, "range": "2.13 eV, 195% of their mean size (0.30 eV without RPBE)", "signs": "differ, but only by RPBE's"}, "clean": {"rev-vdW-DF2": -1.69, "r²SCAN+rVV10": -1.83, "optB88-vdW": -1.78, "RPBE": 0.21}}, "rise_from_the_clean_face_eV": {"rev-vdW-DF2": 0.6, "r²SCAN+rVV10": 0.67, "optB88-vdW": 0.39, "RPBE": 0.53, "range": "0.28 eV, 51% of their mean size (0.28 eV without RPBE)", "signs": "agree"}, "in_rev-vdW-DF2": {"bonded": "no bond to the slab", "bonded_on_the_clean_face": "Al to 4 Al and 1 Ru; C to 1 Al (×2); H to 1 Al", "bonds_to_the_slab_Å": "none, and the nearest contact is 2.33 Å", "own_bonds_Å": {"Al1–C2": 2.0, "C2–C5": 1.54, "C5–C7": 1.53, "C5–C11": 1.53, "Al1–C15": 1.99, "C15–C18": 1.54, "C18–C20": 1.53, "C18–C24": 1.53, "Al1–C28": 2.0, "C28–C31": 1.53, "C31–C33": 1.53, "C31–C37": 1.53}, "bader_charge_e": -0.15, "bader_charges_e": {"Al1": 2.21, "C2": -0.67, "C5": 0.08, "C7": 0.03, "C11": 0.01, "C15": -0.68, "C18": 0.1, "C20": 0.02, "C24": 0.02, "C28": -0.67, "C31": 0.09, "C33": 0.01, "C37": 0.02}, "work_function_eV": {"the_layer_alone": 3.51, "with_it": 3.42}, "wavenumbers_cm-1": "26 35 39 42 54 55 64 74 84 89 92 97 106 124 144 157 201 209 239 250 260 270 279 289 334 340 357 367 371 373 416 478 501 513 560 592 650 674 687 787 792 796 895 897 903 939 940 942 944 951 953 968 994 998 1002 1010 1018 1145 1150 1157 1164 1166 1170 1179 1181 1189 1284 1288 1302 1308 1315 1321 1341 1344 1350 1358 1361 1366 1376 1378 1387 1422 1430 1431 1433 1434 1438 1444 1446 1446 1451 1453 1458 2756 2785 2796 2804 2852 2876 2894 2910 2912 2917 2921 2924 2927 2929 2931 2949 2968 2974 2984 2984 2986 2988 2989 2993 2998 2999 3003", "to_the_nearest_spectators_Å": ["H29–H(l) 2.23", "Al1–H(l) 2.60"], "structure_Å": "Al1 0.00 0.00 3.97; C2 1.32 1.19 3.05; H3 1.00 2.25 3.09; H4 1.20 0.90 1.99; C5 2.82 1.10 3.41; H6 3.39 1.64 2.62; C7 3.14 1.78 4.74; H8 4.23 1.77 4.93; H9 2.80 2.83 4.74; H10 2.64 1.27 5.58; C11 3.32 -0.35 3.41; H12 4.41 -0.39 3.56; H13 3.09 -0.86 2.47; H14 2.85 -0.92 4.23; C15 -0.65 0.22 5.83; H16 0.24 -0.09 6.43; H17 -1.40 -0.57 6.02; C18 -1.18 1.56 6.38; H19 -1.36 1.43 7.47; C20 -2.51 1.93 5.73; H21 -2.38 2.12 4.65; H22 -2.93 2.85 6.18; H23 -3.25 1.12 5.85; C24 -0.17 2.70 6.23; H25 0.79 2.46 6.70; H26 0.01 2.92 5.16; H27 -0.56 3.62 6.70; C28 -0.19 -1.69 2.92; H29 0.85 -1.98 2.66; H30 -0.64 -1.30 1.97; C31 -0.97 -2.93 3.37; H32 -0.89 -3.71 2.57; C33 -2.46 -2.64 3.56; H34 -2.91 -2.26 2.63; H35 -2.62 -1.88 4.34; H36 -3.01 -3.54 3.85; C37 -0.36 -3.53 4.64; H38 -0.88 -4.47 4.92; H39 0.70 -3.77 4.50; H40 -0.45 -2.83 5.49; H(l) 2.42 -3.56 2.60; H(l) -1.32 1.43 2.25"}, "notes": ["Al(CH3CH(CH2)CH3)3* is bound differently on the clean face (Al to 4 Al and 1 Ru; C to 1 Al (×2); H to 1 Al), so the two faces' values are of unlike states."], "run_times": ["a search for a fragment's layers with the learned potential PET-MAD (270 atoms): 7,916 s on 16 vCPUs (AMD EPYC).", "anneals by molecular dynamics, and relaxations with a learned potential, and not DFT (158 atoms): 130 s on one shared H100.", "relaxations with a learned potential, and not DFT, 2 runs (158 to 198 atoms): 2 to 3 s each on one shared H100.", "rev-vdW-DF2 relaxation of a slab in our DFT code, 10 runs (158 to 198 atoms): 211 to 1,312 s each on 16 vCPUs (AMD EPYC, Intel Xeon).", "rev-vdW-DF2 single point on a slab in our DFT code, with a search for lower electronic states, 4 runs (158 to 198 atoms): 115 to 1,067 s each on 16 vCPUs (AMD EPYC, Intel Xeon).", "a search for a fragment's poses with the learned potential PET-MAD (166 atoms): 1,411 s on 16 vCPUs (AMD EPYC).", "a search for a fragment's poses among spectators with the learned potential PET-MAD (198 atoms): 916 s on 16 vCPUs (Intel Xeon).", "a search for spectators' places around a held fragment with the learned potential PET-MAD (198 atoms): 231 s on 16 vCPUs (AMD EPYC).", "r²SCAN+rVV10 single point on a slab in our DFT code, with a search for lower electronic states, 2 runs (158 to 198 atoms): 341 to 344 s each on 16 vCPUs (AMD EPYC).", "optB88-vdW single point on a slab in our DFT code, with a search for lower electronic states, 2 runs (158 to 198 atoms): 100 to 113 s each on 16 vCPUs (AMD EPYC).", "RPBE single point on a slab in our DFT code, with a search for lower electronic states, 2 runs (158 to 198 atoms): 72 to 91 s each on 16 vCPUs (AMD EPYC).", "rev-vdW-DF2 force constants of an adsorbate by finite differences in our DFT code, 7 runs (198 atoms): 1,082 to 3,908 s each on 16 vCPUs (AMD EPYC, Intel Xeon)."]}